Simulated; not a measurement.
{"material": "amorphous SiO₂/largely crystalline HfO₂ with an oxide layer of 75% Ce and 25% Dy", "family": "dipole layers between amorphous silica and largely crystalline hafnia", "design": {"dopant": "Ce", "codopant": "Dy", "share": 25}, "added_cations_1e14_per_cm2": {"Ce": 5.44, "Dy": 1.81}, "method": "Learned potentials made this structure. NEP89 quenched the two films, and PET-MAD relaxed them, and then, with every mass set to 25 u, melted the middle of the stack at 5000 K, held it at 3200 K for 4.5 ps, cooled it to 1400 K in 9 ps and then to 100 K, and relaxed it. r²SCAN in our DFT code at 500 eV (PAW, Γ point, dipole correction) then relaxed it for up to 12 steps, towards 0.12 eV/Å. Atoms tagged 0 stayed where the potentials put them, and those tagged 2 moved as one body. The undoped stacks' and crystalline oxides' values were calculated beforehand in our DFT code, with the same PAW files. A threshold shift is the vacuum step of a blank, which is the same stack with a layer of HfO₂, less this stack's. The learned potential is poor for open 4f shells, so it melted Y in place of Dy, and only the DFT relaxation tells the two apart. There Dy is trivalent, with its 4f electrons held in the core, so their levels are left out of the gap.", "check_against_measurements": "This method missed its check: for six elements, differences between mean shifts were 0.32 V off, where 0.25 was allowed and predicting no change gives 0.44. That supports a large change's direction, and not its size. The other quantities are unchecked. No measured shift was compared for Ce. Measured with Dy alone, in other stacks: about −0.25 V from a 1 nm cap, of which an unknown share reached the interface (Van Elshocht et al., Journal of Vacuum Science and Technology B 27, 209, 2009).", "limits": "There is no silicon channel, gate metal or fixed charge, and the layer was put at the interface by hand. The potentials have no explicit long-range electrostatics. PET-MAD's energies favour large dipoles more than r²SCAN's do, so it probably exaggerates differences between layers. The slab's free faces can set its gap. The melt's height is fixed by an assumed volume for each oxide, which the added thickness mostly repeats.", "note": "This is one small glass. Its step scatters from glass to glass by 0.6 to 1.2 V, depending on the layer, so only the mean of many is a prediction. A state's shares are as our DFT code divides it among the atoms, and another division would give other shares.", "caution": "Some of these results are doubtful; see the notes after them.", "zero_of_the_shifts": "The blank only adds HfO₂ to HfO₂, which should shift nothing, yet its vacuum step lies 0.26 ± 0.05 V from that of the stack with no layer, for an unknown cause. So the zero of these shifts is unsure by about that much, and those from the blank were mostly more negative than the measured ones.", "threshold_shift_of_all_cells_V": {"mean": -0.391, "standard_error": 0.057, "cells": 126, "mean_from_the_stack_with_no_layer": -0.13}, "r2SCAN": {"vacuum_step_hafnia_less_silica_eV": -0.926, "slab_gap_eV": 1.049, "highest_filled_state_shares": {"Si": 0.0, "O": 0.95, "Hf": 0.05, "Ce": 0.0, "Dy": 0.0}, "lowest_empty_state_shares": {"Si": 0.0, "O": 0.04, "Hf": 0.0, "Ce": 0.96, "Dy": 0.0}, "threshold_shift_V": -1.166, "largest_force_left_eV_per_angstrom": 0.082, "dopants": {"Ce": {"effective_coordination_number": 5.19, "oxygen_bond_angstrom": 2.228, "share_of_its_oxygens_on_Si": 0.48, "share_of_its_oxygens_on_Hf": 0.48}, "Dy": {"effective_coordination_number": 5.21, "oxygen_bond_angstrom": 2.26, "share_of_its_oxygens_on_Si": 0.83, "share_of_its_oxygens_on_Hf": 0.17}}, "Si_O_Si_bridges": 40, "oxygens_on_one_Si": 17, "O_O_bonds": 0}, "structure_from_the_learned_potentials": {"cell_angstrom": [10.5, 10.5, 30.0], "elements": "Si O Si Si Si O O O O Si O O Si O O O O O Si O O Si O O Si Si O Si O Si O O O O Si O O Si O Si O O O Si Si O Si Si Si O Si O O O Si O O O O O O O O Si O O O O O Si O O O Hf Hf Hf Hf Hf Hf O Hf O Hf O O O O O Hf Hf O O O O Hf O O O Hf O O O O O Hf O O O O Hf Hf Hf Hf O O O O O O O O Hf O Hf O O O Hf O O O O Hf O O O O Hf O Hf O O Hf O O O O Ce Ce O Ce O Dy O O Ce Ce O Ce Dy O O O O O O O", "tags": "11110110001110111110001100100110001001000111100100111100011001000011011112122121111121212221122221111212121121221211221111211221112211222222122211111111111111111111111", "positions_angstrom": [[8.083, 9.156, 12.2], [8.856, 8.259, 13.276], [5.416, 8.611, 11.211], [2.575, 7.803, 9.621], [8.864, 7.868, 6.616], [9.48, 2.48, 12.268], [1.824, 7.231, 10.921], [5.533, 2.681, 6.953], [7.373, 4.471, 6.314], [2.384, 2.802, 9.169], [2.771, 0.74, 13.915], [9.404, 4.16, 10.586], [6.146, 4.322, 11.687], [10.433, 10.126, 8.844], [5.029, 10.17, 10.875], [8.697, 1.372, 9.981], [8.542, 8.422, 10.752], [3.258, 1.584, 9.917], [7.694, 7.582, 9.603], [9.747, 3.645, 5.665], [7.304, 3.575, 8.758], [9.928, 2.061, 6.045], [6.511, 8.699, 12.449], [2.597, 8.728, 13.106], [4.35, 5.27, 9.073], [6.373, 3.944, 7.464], [3.136, 9.339, 9.592], [0.784, 9.171, 7.832], [3.167, 4.187, 8.954], [3.739, 7.834, 16.129], [5.075, 4.469, 12.934], [6.188, 0.344, 5.935], [8.029, 0.079, 7.78], [1.421, 7.861, 8.518], [0.301, 3.338, 11.462], [2.064, 2.247, 7.706], [4.922, 0.519, 8.287], [8.089, 5.445, 15.917], [10.311, 8.581, 6.695], [8.949, 4.845, 6.446], [3.718, 6.763, 9.153], [2.315, 7.585, 16.954], [8.052, 0.284, 12.172], [8.541, 4.558, 9.304], [4.06, 0.191, 9.645], [1.906, 10.106, 7.149], [2.13, 1.106, 6.572], [8.205, 1.786, 11.478], [5.07, 1.144, 6.787], [5.334, 5.141, 7.805], [1.822, 2.066, 13.844], [7.221, 5.468, 12.235], [2.715, 3.2, 14.63], [7.946, 6.002, 9.823], [7.746, 10.481, 6.174], [3.649, 1.097, 5.989], [9.071, 6.394, 5.941], [5.277, 4.81, 10.375], [6.584, 5.42, 15.362], [9.815, 1.931, 7.674], [0.899, 1.515, 5.574], [8.594, 6.699, 16.802], [9.45, 4.824, 8.003], [9.256, 0.728, 8.613], [8.181, 7.773, 8.101], [7.981, 8.925, 5.735], [3.653, 9.328, 15.468], [6.911, 2.839, 11.456], [8.751, 1.072, 5.457], [2.507, 9.701, 14.366], [6.169, 8.035, 9.87], [1.032, 3.053, 10.003], [10.056, 8.689, 17.345], [7.046, 9.16, 24.114], [5.132, 7.578, 19.125], [8.796, 6.576, 23.015], [5.293, 1.324, 23.012], [3.423, 4.856, 20.43], [5.293, 6.574, 23.016], [0.452, 1.759, 14.664], [6.982, 5.14, 20.296], [8.628, 3.884, 20.3], [8.589, 2.941, 18.325], [0.096, 6.169, 18.727], [1.792, 10.455, 24.483], [6.913, 4.138, 18.46], [0.048, 5.168, 22.535], [3.485, 1.168, 18.918], [0.045, 9.163, 24.114], [1.793, 6.574, 23.019], [0.041, 10.417, 22.53], [1.773, 0.788, 20.848], [1.778, 6.261, 20.83], [3.542, 10.412, 22.528], [0.045, 3.911, 24.116], [7.045, 2.438, 22.724], [1.792, 2.761, 24.54], [5.254, 6.415, 20.897], [9.019, 7.549, 18.86], [7.045, 6.831, 19.035], [8.888, 6.385, 20.776], [8.796, 8.012, 24.542], [7.093, 2.521, 14.194], [5.293, 10.453, 24.485], [7.098, 0.212, 20.347], [0.045, 7.693, 22.724], [1.699, 3.668, 20.753], [2.988, 3.739, 18.619], [8.792, 10.454, 24.489], [3.76, 10.426, 20.4], [8.795, 1.325, 23.014], [3.545, 9.161, 24.113], [10.333, 10.242, 20.456], [1.794, 8.014, 24.543], [5.323, 1.158, 20.933], [4.368, 4.098, 16.524], [7.046, 10.411, 22.529], [3.543, 7.687, 22.727], [3.574, 6.204, 18.931], [5.604, 9.38, 19.873], [0.399, 8.46, 19.88], [2.384, 3.88, 16.557], [0.044, 2.445, 22.721], [1.671, 2.231, 19.225], [9.056, 1.602, 16.657], [7.045, 7.687, 22.725], [8.791, 5.203, 24.486], [1.837, 7.334, 19.026], [8.854, 1.076, 20.971], [4.983, 7.787, 17.135], [5.294, 2.761, 24.539], [3.54, 5.16, 22.533], [10.455, 4.86, 20.367], [5.213, 3.919, 20.345], [7.042, 5.161, 22.53], [3.543, 2.438, 22.725], [5.292, 5.202, 24.488], [3.543, 3.909, 24.116], [8.796, 2.762, 24.542], [1.791, 1.326, 23.011], [1.096, 5.277, 16.093], [5.294, 8.012, 24.539], [7.044, 3.909, 24.114], [1.794, 5.204, 24.495], [3.216, 8.689, 19.591], [1.473, 2.479, 12.342], [5.595, 1.818, 16.558], [5.29, 3.056, 14.882], [0.219, 0.38, 16.625], [0.184, 0.783, 18.818], [2.547, 6.64, 12.809], [1.07, 9.468, 15.125], [9.096, 2.89, 14.743], [1.663, 2.085, 17.084], [3.908, 6.823, 14.818], [5.183, 2.696, 18.378], [9.455, 6.178, 12.411], [0.037, 3.464, 18.793], [0.219, 7.175, 15.851], [5.871, 6.585, 13.693], [0.598, 4.8, 12.216], [4.526, 7.421, 11.843], [7.212, 1.514, 18.858], [9.052, 5.391, 14.534], [0.653, 6.946, 13.681], [8.595, 4.05, 16.578], [8.496, 9.306, 19.778]]}, "structure_after_r2SCAN": {"cell_angstrom": [10.5, 10.5, 30.0], "elements": "Si O Si Si Si O O O O Si O O Si O O O O O Si O O Si O O Si Si O Si O Si O O O O Si O O Si O Si O O O Si Si O Si Si Si O Si O O O Si O O O O O O O O Si O O O O O Si O O O Hf Hf Hf Hf Hf Hf O Hf O Hf O O O O O Hf Hf O O O O Hf O O O Hf O O O O O Hf O O O O Hf Hf Hf Hf O O O O O O O O Hf O Hf O O O Hf O O O O Hf O O O O Hf O Hf O O Hf O O O O Ce Ce O Ce O Dy O O Ce Ce O Ce Dy O O O O O O O", "tags": "11110110001110111110001100100110001001000111100100111100011001000011011112122121111121212221122221111212121121221211221111211221112211222222122211111111111111111111111", "positions_angstrom": [[8.071, 9.171, 12.192], [8.838, 8.284, 13.28], [5.408, 8.615, 11.197], [2.572, 7.8, 9.621], [8.864, 7.868, 6.616], [9.498, 2.483, 12.243], [1.817, 7.212, 10.913], [5.533, 2.681, 6.953], [7.373, 4.471, 6.314], [2.384, 2.802, 9.169], [2.768, 0.706, 13.812], [9.406, 4.174, 10.573], [6.156, 4.346, 11.686], [10.433, 10.126, 8.844], [5.028, 10.179, 10.876], [8.695, 1.367, 9.983], [8.533, 8.416, 10.754], [3.254, 1.584, 9.918], [7.685, 7.584, 9.596], [9.747, 3.645, 5.665], [7.304, 3.575, 8.758], [9.928, 2.061, 6.045], [6.505, 8.7, 12.434], [2.63, 8.686, 13.063], [4.35, 5.27, 9.073], [6.373, 3.944, 7.464], [3.135, 9.336, 9.599], [0.784, 9.171, 7.832], [3.167, 4.187, 8.954], [3.756, 7.848, 16.09], [5.096, 4.521, 12.937], [6.188, 0.344, 5.935], [8.029, 0.079, 7.78], [1.421, 7.861, 8.518], [0.297, 3.343, 11.439], [2.064, 2.247, 7.706], [4.922, 0.519, 8.287], [8.103, 5.516, 15.902], [10.311, 8.581, 6.695], [8.949, 4.845, 6.446], [3.718, 6.763, 9.153], [2.337, 7.603, 16.909], [8.033, 0.295, 12.17], [8.535, 4.565, 9.298], [4.058, 0.193, 9.643], [1.906, 10.106, 7.149], [2.13, 1.106, 6.572], [8.204, 1.8, 11.481], [5.07, 1.144, 6.787], [5.334, 5.141, 7.805], [1.855, 2.055, 13.796], [7.242, 5.486, 12.223], [2.766, 3.163, 14.586], [7.93, 6.005, 9.817], [7.746, 10.481, 6.174], [3.649, 1.097, 5.989], [9.071, 6.394, 5.941], [5.275, 4.819, 10.378], [6.601, 5.5, 15.358], [9.815, 1.931, 7.674], [0.899, 1.515, 5.574], [8.624, 6.774, 16.773], [9.45, 4.824, 8.003], [9.256, 0.728, 8.613], [8.181, 7.773, 8.101], [7.981, 8.925, 5.735], [3.671, 9.336, 15.408], [6.91, 2.859, 11.449], [8.751, 1.072, 5.457], [2.522, 9.682, 14.301], [6.166, 8.054, 9.854], [1.021, 3.059, 9.98], [10.18, 8.691, 17.32], [7.062, 9.145, 24.059], [5.141, 7.584, 19.079], [8.812, 6.561, 22.96], [5.31, 1.309, 22.958], [3.445, 4.859, 20.377], [5.31, 6.558, 22.962], [0.488, 1.75, 14.62], [6.983, 5.132, 20.239], [8.651, 3.903, 20.246], [8.601, 2.959, 18.284], [0.132, 6.166, 18.647], [1.809, 10.44, 24.429], [6.928, 4.135, 18.419], [0.065, 5.152, 22.481], [3.498, 1.16, 18.869], [0.061, 9.148, 24.06], [1.81, 6.559, 22.965], [0.058, 10.402, 22.476], [1.782, 0.79, 20.798], [1.794, 6.258, 20.774], [3.559, 10.397, 22.474], [0.061, 3.895, 24.062], [7.062, 2.422, 22.67], [1.808, 2.746, 24.486], [5.251, 6.41, 20.837], [9.036, 7.544, 18.862], [7.054, 6.84, 19.006], [8.923, 6.391, 20.712], [8.812, 7.996, 24.487], [7.224, 2.587, 14.149], [5.31, 10.438, 24.431], [7.114, 0.214, 20.295], [0.062, 7.678, 22.67], [1.727, 3.66, 20.707], [3.006, 3.739, 18.568], [8.809, 10.438, 24.435], [3.78, 10.426, 20.354], [8.812, 1.31, 22.96], [3.561, 9.145, 24.058], [10.349, 10.246, 20.404], [1.811, 7.999, 24.488], [5.341, 1.164, 20.864], [4.429, 4.058, 16.47], [7.063, 10.395, 22.474], [3.56, 7.671, 22.673], [3.576, 6.212, 18.874], [5.61, 9.386, 19.828], [0.377, 8.433, 19.884], [2.449, 3.866, 16.513], [0.06, 2.43, 22.667], [1.694, 2.224, 19.179], [9.111, 1.676, 16.606], [7.062, 7.672, 22.671], [8.808, 5.188, 24.432], [1.847, 7.353, 19.003], [8.875, 1.073, 20.911], [5.003, 7.811, 17.086], [5.311, 2.746, 24.484], [3.557, 5.145, 22.478], [10.49, 4.856, 20.311], [5.226, 3.92, 20.288], [7.058, 5.146, 22.476], [3.56, 2.422, 22.671], [5.309, 5.187, 24.434], [3.559, 3.894, 24.062], [8.812, 2.746, 24.488], [1.808, 1.311, 22.956], [1.177, 5.266, 15.975], [5.311, 7.997, 24.485], [7.061, 3.894, 24.06], [1.811, 5.189, 24.441], [3.225, 8.701, 19.528], [1.495, 2.508, 12.307], [5.638, 1.783, 16.488], [5.357, 3.012, 14.834], [0.244, 0.391, 16.568], [0.238, 0.753, 18.75], [2.562, 6.598, 12.788], [1.09, 9.447, 15.058], [9.188, 2.986, 14.735], [1.711, 2.076, 17.02], [3.904, 6.823, 14.785], [5.202, 2.666, 18.339], [9.471, 6.221, 12.403], [0.059, 3.446, 18.75], [0.263, 7.185, 15.84], [5.884, 6.604, 13.678], [0.587, 4.801, 12.209], [4.532, 7.41, 11.819], [7.239, 1.521, 18.805], [9.055, 5.474, 14.507], [0.642, 6.965, 13.624], [8.63, 4.131, 16.56], [8.51, 9.33, 19.682]]}, "notes_on_the_results": {"known_limit": "Where our DFT code holds a lanthanide's 4f shell in the core, it uses pslibrary's PAW files with an added f projector. That projector was set by agreement with VASP, so a repeat in VASP isn't wholly independent. "}, "run_times": ["melt and quench of 2 cells with the learned potential PET-MAD, 64 runs (167 atoms): 2,269 to 6,037 s each on 4 vCPUs (AMD EPYC, Intel Xeon).", "r²SCAN relaxation in our DFT code, 127 runs (167 atoms): 453 to 4,989 s each on 16 vCPUs (AMD EPYC, Intel Xeon).", "HSE06 single point in our DFT code, 4 runs (167 atoms): 740 to 1,771 s each on 16 vCPUs (Intel Xeon).", "r²SCAN relaxation in our DFT code, with no result as it passed its time limit: 21,604 s on 16 vCPUs (Intel Xeon)."]}